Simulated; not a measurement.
{"formula": "Ca4As3", "space_group": "Pbam", "property": "point defect", "of": {"defect": "P on As's site", "site": ["As", "8i", 0.1631, 0.1763, 0.2335]}, "method": {"name": "HSE06 supercell at one k-point, with the atoms held where r²SCAN+rVV10 left them after a search in PBEsol, and corrected for its size", "program": "VASP 6.6.1, with our DFT code for the band gap and the permittivities, and pydefect 0.10.1 for the correction"}, "notes": ["An electron that might trap itself beside it wasn't sought. Only the nearest neighbours are listed, so longer bonds may be left out."], "caution": "Some of these results are doubtful; see the notes after them.", "values": {"host_band_gap_eV": 1.13, "stable_charges": [2, 0], "transition_levels": [{"charges": "+2/0", "above_valence_band_eV": 0.24, "below_conduction_band_eV": 0.89}]}, "structure": {"cell": {"a": 11.48, "b": 12.018, "c": 10.346}, "sites": [["Ca", "4e", 0, 0, 0.1852], ["Ca", "4g", 0.1014, 0.2929, 0], ["Ca", "4g", 0.2261, 0.5766, 0], ["Ca", "4h", 0.1247, 0.1365, 0.5], ["Ca", "8i", 0.0938, 0.7357, 0.2725], ["Ca", "8i", 0.1762, 0.4338, 0.3235], ["As", "4f", 0, 0.5, 0.1218], ["As", "4g", 0.1394, 0.8571, 0], ["As", "4h", 0.0388, 0.5975, 0.5], ["As", "4h", 0.1354, 0.8864, 0.5], ["As", "8i", 0.1631, 0.1763, 0.2335]], "relaxed_in": "r²SCAN+rVV10", "starting_structure": "a measured one from the Crystallography Open Database"}, "ground_state": {"method": "r²SCAN+rVV10", "program": "our DFT code", "energy_above_hull_meV_per_atom": 0, "magnetic_order": "none"}, "notes_on_the_results": {"notes": ["Charges from +2 to −2 were calculated, in a supercell of 56 atoms whose images lie 10.3 Å apart. There, at one mean-value k-point, away from Γ, VASP relaxed 18 defect structures with PBEsol, and then, with r²SCAN+rVV10, the best at each charge that the defect held. A relaxation stops, often at its first step in the second functional, once it is predicted to gain under 4 meV more in the first or 8 meV in the second, and that gain is counted. One that runs out of steps may have up to 50 meV left. The size correction (after Kumagai and Oba) uses a static permittivity of 18 to 24 by axis. Of three sites it is on the one that is lowest at a charge of 0, by 0.03 and 0.22 eV in PBEsol. Its other charges were started only there, and on another site its levels may differ. Of the five sites that As has, only three were calculated.", "VASP then ran HSE06 on three of the defect's structures and on the perfect cell, with the atoms held. Those are the states that were stable in r²SCAN or might become so, and the hybrid hasn't tested any other charge. The valence-band top is the perfect cell's highest level, moved by r²SCAN's step from its k-point to the true top, and the gap of 1.1 eV is HSE06's by our DFT code.", "As the Fermi level rises through the gap, the defect's charge goes from +2 to 0. (+2/0) lies 0.24 eV above the valence-band top and 0.89 eV below the conduction-band bottom. It takes more than one electron at once (negative U), and there the charge +1 lies 0.17 eV higher. No negative state was found to be stable in the gap.", "Counting from the valence-band top, the study from r²SCAN+rVV10's energies, in the same gap, has (+2/0) at 0.15 eV.", "At a charge of 0, it has 7 Ca at 2.80 to 3.21 Å, where As had 7 Ca at 2.83 to 3.24 Å. At a charge of +2, it has 8 Ca at 2.77 to 3.40 Å, where As had 7 Ca at 2.83 to 3.24 Å, and 2 As atoms have moved 0.7 to 0.8 Å off their sites.", "That near the valence-band top, and at so high a charge, (+2/0) may not lie in the gap at all, given the error of the correction for the cell's size.", "The remaining notes are on the crystal's structure and ground state.", "An estimate puts this formula's other structure higher. It rests on a stored DFT result in ABINIT's r²SCAN, shifted by a fit to the scale of our DFT code's r²SCAN+rVV10. Only the shift depends on a structure that a learned potential relaxed.", "At its size, the gap in r²SCAN+rVV10 is typically 20 to 40% too narrow, by our tests, and can be under half the real one."], "on_the_method": {"known_error": "This sort of defect wasn't checked systematically, but donors' levels deeper than 0.1 eV were 0.3 eV from measured ones on average, and anion vacancies' 0.5 eV."}}, "run_times": {"this_property": ["Our DFT code, r²SCAN single point (56 atoms, 8 k-points): 45 s on 4 vCPUs (AMD EPYC).", "Our DFT code, r²SCAN single point (56 atoms, 36 k-points): 40 s on 16 vCPUs (AMD EPYC).", "Our DFT code, r²SCAN single point with band energies, 2 runs (56 atoms, 3×3×3 k-mesh): 30 s (bands at 8 k-points) and 70 s (bands at 42 k-points) on 16 vCPUs (AMD EPYC).", "Our DFT code, r²SCAN single point with band energies (56 atoms, 3×3×3 k-mesh, bands at 4 k-points): 80 s on 4 vCPUs (Intel Xeon 6975P-C).", "Our DFT code, HSE06 single point with band energies (56 atoms, 4 k-points, bands at 1 k-point): 35 min on 32 vCPUs (Intel Xeon).", "Our DFT code, r²SCAN DFPT Γ-point phonons, permittivity and Born charges with their ground state (56 atoms, 3×3×3 k-mesh, further k-points of its own for the field's response): 28 s on one H100 GPU.", "pydefect, finite-size charge corrections, 22 runs: 2 to 6 s each on 4 vCPUs (AMD EPYC), summing to 63 s.", "Its runs, timed or not, include those on the perfect crystal, and the semilocal search for the defect's structures."]}}